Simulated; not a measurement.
{"material": "amorphous SiO₂/largely crystalline HfO₂ with an oxide layer of 50% Lu and 50% Y", "family": "dipole layers between amorphous silica and largely crystalline hafnia", "design": {"dopant": "Lu", "codopant": "Y", "share": 50}, "added_cations_1e14_per_cm2": {"Lu": 3.63, "Y": 3.63}, "method": "Learned potentials made this structure. NEP89 quenched the two films, and PET-MAD relaxed them, and then, with every mass set to 25 u, melted the middle of the stack at 5000 K, held it at 3200 K for 4.5 ps, cooled it to 1400 K in 9 ps and then to 100 K, and relaxed it. r²SCAN at 500 eV (PAW, Γ point, dipole correction) then relaxed it for up to 12 steps, towards 0.12 eV/Å. Atoms tagged 0 stayed where the potentials put them, and those tagged 2 moved as one body. The undoped stacks' and crystalline oxides' values were calculated beforehand in the DFT code, with the same PAW files. A threshold shift is the vacuum step of a blank, which is the same stack with a layer of HfO₂, less this stack's.", "check_against_measurements": "This method missed its check: for six elements, differences between mean shifts were 0.32 V off, where 0.25 was allowed and predicting no change gives 0.44. That supports a large change's direction, and not its size. The other quantities are unchecked. No measured shift was compared for Lu. Measured with Y alone, in other stacks: −0.14 V for 0.1 nm of its oxide, and −0.22 V for 0.7 nm (Zheng et al., IEEE Transactions on Electron Devices, 2022).", "limits": "There is no silicon channel, gate metal or fixed charge, and the layer was put at the interface by hand. The potentials have no explicit long-range electrostatics. PET-MAD's energies favour large dipoles more than r²SCAN's do, so it probably exaggerates differences between layers. The slab's free faces can set its gap. The melt's height is fixed by an assumed volume for each oxide, which the added thickness mostly repeats.", "note": "This is one small glass. Its step scatters from glass to glass by 0.6 to 1.2 V, depending on the layer, so only the mean of many is a prediction. A state's shares are as the DFT code divides it among the atoms, and another division would give other shares.", "zero_of_the_shifts": "The blank only adds HfO₂ to HfO₂, which should shift nothing, yet its vacuum step lies 0.26 ± 0.05 V from that of the stack with no layer, for an unknown cause. So the zero of these shifts is unsure by about that much, and those from the blank were mostly more negative than the measured ones.", "threshold_shift_of_all_cells_V": {"mean": -0.373, "standard_error": 0.077, "cells": 128, "mean_from_the_stack_with_no_layer": -0.108}, "r2SCAN": {"vacuum_step_hafnia_less_silica_eV": -0.84, "slab_gap_eV": 4.256, "highest_filled_state_shares": {"Si": 0.0, "O": 0.95, "Hf": 0.04, "Lu": 0.0, "Y": 0.0}, "lowest_empty_state_shares": {"Si": 0.0, "O": 0.49, "Hf": 0.29, "Lu": 0.07, "Y": 0.14}, "threshold_shift_V": -0.76, "largest_force_left_eV_per_angstrom": 0.117, "dopants": {"Lu": {"effective_coordination_number": 5.27, "oxygen_bond_angstrom": 2.211, "share_of_its_oxygens_on_Si": 0.41, "share_of_its_oxygens_on_Hf": 0.53}, "Y": {"effective_coordination_number": 5.33, "oxygen_bond_angstrom": 2.284, "share_of_its_oxygens_on_Si": 0.41, "share_of_its_oxygens_on_Hf": 0.59}}, "Si_O_Si_bridges": 41, "oxygens_on_one_Si": 14, "O_O_bonds": 0}, "structure_from_the_learned_potentials": {"cell_angstrom": [10.5, 10.5, 29.0], "elements": "Si Si Si Si O Si O O O O O O O O Si O Si O O O O Si Si O Si O Si Si O Si O Si O O Si O O Si Si O Si O O O Si O Si O O O O O O O O Si O O O Si O O O O O O Si O O O Si O O O O Hf Hf Hf O O Hf O Hf O Hf O O Hf O O Hf Hf O O Hf Hf O O Hf Hf O O O O Hf O O Hf O Hf O O Hf O O O O O O O Hf O O O O Hf Hf O O O O O Hf Hf O O O O O O O O Hf Hf O O O Lu O Lu O Lu Y Lu O O O Y Y Y O O O O", "tags": "10110101010010101001100110010000001010010001110011011111001011010101111012222222211112211112212111111122111221212121221211121121221112221212222211111111111111111111", "positions_angstrom": [[5.36, 10.093, 11.891], [0.029, 0.477, 6.306], [7.383, 2.514, 15.746], [1.877, 2.213, 10.01], [0.359, 4.674, 5.666], [9.422, 2.663, 11.054], [9.82, 3.483, 7.689], [8.774, 1.304, 11.752], [0.684, 6.24, 7.876], [6.997, 9.795, 11.993], [0.181, 1.954, 5.654], [3.672, 9.9, 7.958], [10.245, 7.5, 10.099], [10.15, 7.222, 5.677], [4.24, 3.878, 9.629], [7.643, 7.976, 5.755], [10.364, 6.078, 9.315], [6.54, 6.491, 7.553], [8.519, 3.264, 5.386], [5.025, 10.308, 10.299], [1.495, 8.521, 12.014], [5.299, 6.483, 8.565], [2.772, 0.63, 7.356], [6.425, 6.594, 13.43], [8.4, 10.274, 11.362], [7.267, 3.893, 7.608], [9.726, 9.904, 8.826], [7.047, 7.595, 14.494], [4.418, 3.445, 8.057], [9.18, 8.419, 6.182], [9.658, 9.838, 5.506], [4.358, 3.107, 6.487], [4.987, 6.878, 5.475], [2.139, 1.494, 8.584], [0.439, 4.869, 12.205], [1.559, 10.446, 6.514], [4.343, 8.893, 12.384], [0.732, 6.16, 6.246], [6.57, 6.749, 5.965], [5.307, 8.004, 9.14], [3.713, 6.039, 6.137], [9.44, 8.628, 7.801], [3.912, 6.239, 7.741], [4.816, 3.343, 11.06], [4.254, 9.237, 9.322], [3.36, 6.517, 11.887], [8.556, 4.02, 8.563], [9.779, 0.637, 7.75], [8.91, 2.048, 15.353], [0.063, 6.268, 12.961], [2.232, 6.563, 5.744], [0.271, 2.329, 10.239], [5.132, 5.351, 9.74], [9.61, 9.271, 11.962], [8.351, 3.186, 9.933], [0.306, 8.738, 10.927], [7.074, 5.351, 5.315], [8.817, 5.601, 8.886], [9.676, 3.78, 12.189], [9.993, 3.36, 6.077], [0.513, 5.187, 10.529], [2.485, 1.421, 11.246], [3.708, 4.437, 5.789], [0.527, 9.86, 9.782], [3.584, 1.677, 6.398], [7.116, 6.754, 15.927], [7.146, 3.866, 5.983], [2.628, 3.688, 9.828], [3.03, 8.558, 10.136], [8.418, 10.067, 9.767], [3.109, 8.055, 11.694], [5.812, 2.971, 5.753], [2.232, 7.922, 14.333], [0.708, 6.559, 23.632], [7.711, 6.559, 23.625], [4.211, 10.44, 22.155], [5.96, 2.605, 23.255], [7.71, 10.442, 22.156], [5.96, 4.075, 21.862], [9.462, 6.604, 21.67], [9.459, 2.604, 23.262], [1.101, 2.525, 16.151], [5.825, 10.236, 19.088], [4.376, 3.472, 16.518], [2.434, 9.579, 18.664], [5.961, 6.603, 21.669], [9.461, 4.075, 21.871], [4.201, 2.267, 18.048], [6.359, 9.044, 14.721], [9.283, 5.438, 17.352], [1.525, 0.53, 15.932], [7.711, 5.19, 22.152], [7.706, 3.752, 23.682], [1.984, 5.398, 17.021], [0.711, 5.192, 22.158], [0.34, 8.033, 13.915], [2.783, 3.443, 18.999], [7.637, 5.283, 20.008], [5.604, 5.119, 15.937], [2.533, 5.503, 18.963], [9.808, 3.597, 19.161], [4.027, 10.172, 19.933], [2.457, 1.356, 21.672], [2.459, 9.328, 21.871], [9.595, 9.849, 18.709], [0.863, 5.454, 20.005], [9.741, 1.324, 18.33], [0.708, 10.442, 22.158], [5.962, 1.352, 21.672], [5.968, 6.403, 19.485], [2.456, 6.606, 21.674], [1.654, 4.128, 13.011], [4.21, 5.191, 22.154], [3.001, 9.41, 16.478], [4.212, 6.557, 23.628], [8.677, 8.047, 14.498], [9.459, 9.327, 21.866], [4.211, 3.75, 23.681], [3.98, 6.236, 15.587], [5.961, 9.324, 21.865], [9.49, 5.677, 19.351], [0.843, 10.278, 19.951], [5.015, 0.342, 17.382], [0.71, 1.31, 23.633], [4.245, 5.566, 20.02], [2.455, 7.364, 16.222], [2.46, 2.604, 23.258], [7.796, 0.068, 19.789], [7.709, 9.001, 23.683], [0.707, 9.002, 23.683], [5.826, 5.385, 17.842], [8.541, 9.401, 16.978], [9.0, 7.35, 16.674], [2.459, 7.854, 23.259], [4.211, 8.999, 23.682], [0.71, 3.752, 23.685], [4.315, 4.066, 13.845], [7.71, 1.309, 23.632], [6.066, 8.265, 18.902], [4.209, 1.308, 23.627], [2.46, 4.077, 21.869], [9.46, 1.355, 21.676], [5.96, 7.853, 23.255], [9.459, 7.853, 23.256], [2.663, 7.566, 18.408], [0.191, 10.073, 14.719], [2.459, 1.071, 18.027], [9.788, 3.268, 16.98], [6.934, 3.888, 15.071], [3.649, 2.293, 12.697], [3.027, 1.224, 14.755], [7.939, 2.3, 19.377], [8.388, 10.358, 15.024], [4.783, 10.451, 15.22], [0.719, 9.678, 17.49], [0.319, 7.295, 15.854], [6.55, 1.188, 15.37], [2.546, 4.056, 15.199], [5.054, 5.335, 12.304], [1.109, 2.094, 19.589], [9.408, 7.661, 18.708], [5.793, 1.975, 19.169], [5.085, 0.761, 12.943], [7.619, 2.825, 17.352]]}, "structure_after_r2SCAN": {"cell_angstrom": [10.5, 10.5, 29.0], "elements": "Si Si Si Si O Si O O O O O O O O Si O Si O O O O Si Si O Si O Si Si O Si O Si O O Si O O Si Si O Si O O O Si O Si O O O O O O O O Si O O O Si O O O O O O Si O O O Si O O O O Hf Hf Hf O O Hf O Hf O Hf O O Hf O O Hf Hf O O Hf Hf O O Hf Hf O O O O Hf O O Hf O Hf O O Hf O O O O O O O Hf O O O O Hf Hf O O O O O Hf Hf O O O O O O O O Hf Hf O O O Lu O Lu O Lu Y Lu O O O Y Y Y O O O O", "tags": "10110101010010101001100110010000001010010001110011011111001011010101111012222222211112211112212111111122111221212121221211121121221112221212222211111111111111111111", "positions_angstrom": [[5.362, 10.088, 11.855], [0.029, 0.477, 6.306], [7.298, 2.554, 15.556], [1.865, 2.22, 10.001], [0.359, 4.674, 5.666], [9.409, 2.663, 11.05], [9.82, 3.483, 7.689], [8.776, 1.296, 11.743], [0.684, 6.24, 7.876], [7.002, 9.798, 11.977], [0.181, 1.954, 5.654], [3.672, 9.9, 7.958], [10.238, 7.507, 10.07], [10.15, 7.222, 5.677], [4.226, 3.866, 9.616], [7.643, 7.976, 5.755], [10.36, 6.08, 9.301], [6.54, 6.491, 7.553], [8.519, 3.264, 5.386], [5.046, 10.307, 10.267], [1.495, 8.536, 11.96], [5.299, 6.483, 8.565], [2.772, 0.63, 7.356], [6.379, 6.641, 13.286], [8.398, 10.274, 11.336], [7.267, 3.893, 7.608], [9.726, 9.904, 8.826], [6.983, 7.63, 14.368], [4.418, 3.445, 8.057], [9.18, 8.419, 6.182], [9.658, 9.838, 5.506], [4.358, 3.107, 6.487], [4.987, 6.878, 5.475], [2.139, 1.494, 8.584], [0.399, 4.894, 12.164], [1.559, 10.446, 6.514], [4.347, 8.885, 12.339], [0.732, 6.16, 6.246], [6.57, 6.749, 5.965], [5.314, 8.004, 9.129], [3.713, 6.039, 6.137], [9.44, 8.628, 7.801], [3.912, 6.239, 7.741], [4.811, 3.308, 11.02], [4.262, 9.237, 9.31], [3.333, 6.508, 11.82], [8.556, 4.02, 8.563], [9.779, 0.637, 7.75], [8.822, 2.09, 15.152], [0.017, 6.298, 12.888], [2.232, 6.563, 5.744], [0.261, 2.337, 10.239], [5.124, 5.341, 9.723], [9.607, 9.266, 11.916], [8.342, 3.168, 9.917], [0.312, 8.739, 10.887], [7.074, 5.351, 5.315], [8.817, 5.601, 8.886], [9.629, 3.806, 12.162], [9.993, 3.36, 6.077], [0.505, 5.183, 10.497], [2.473, 1.419, 11.227], [3.708, 4.437, 5.789], [0.536, 9.87, 9.76], [3.584, 1.677, 6.398], [7.034, 6.776, 15.782], [7.146, 3.866, 5.983], [2.612, 3.696, 9.811], [3.034, 8.561, 10.109], [8.41, 10.08, 9.745], [3.1, 8.052, 11.668], [5.812, 2.971, 5.753], [2.182, 7.981, 14.22], [0.622, 6.596, 23.425], [7.625, 6.596, 23.418], [4.125, 10.477, 21.948], [5.874, 2.642, 23.048], [7.624, 10.479, 21.949], [5.874, 4.112, 21.655], [9.376, 6.641, 21.462], [9.373, 2.641, 23.055], [1.03, 2.562, 16.003], [5.763, 10.273, 18.929], [4.297, 3.501, 16.378], [2.365, 9.626, 18.514], [5.876, 6.64, 21.462], [9.375, 4.112, 21.664], [4.122, 2.309, 17.904], [6.292, 9.069, 14.602], [9.196, 5.495, 17.167], [1.453, 0.565, 15.795], [7.625, 5.227, 21.945], [7.62, 3.789, 23.475], [1.859, 5.441, 16.88], [0.625, 5.229, 21.951], [0.281, 8.094, 13.822], [2.694, 3.487, 18.823], [7.549, 5.319, 19.804], [5.518, 5.135, 15.756], [2.443, 5.555, 18.809], [9.731, 3.647, 18.947], [3.958, 10.23, 19.755], [2.371, 1.393, 21.466], [2.373, 9.365, 21.664], [9.519, 9.894, 18.527], [0.766, 5.492, 19.819], [9.663, 1.366, 18.107], [0.622, 10.479, 21.951], [5.876, 1.389, 21.465], [5.883, 6.438, 19.287], [2.37, 6.643, 21.467], [1.602, 4.139, 12.961], [4.124, 5.228, 21.946], [2.941, 9.449, 16.346], [4.126, 6.594, 23.421], [8.605, 8.08, 14.358], [9.373, 9.364, 21.659], [4.125, 3.787, 23.474], [3.886, 6.26, 15.478], [5.875, 9.361, 21.658], [9.402, 5.73, 19.165], [0.758, 10.334, 19.764], [4.939, 0.369, 17.246], [0.624, 1.347, 23.426], [4.17, 5.593, 19.822], [2.375, 7.411, 16.1], [2.374, 2.641, 23.051], [7.73, 0.117, 19.605], [7.623, 9.038, 23.476], [0.621, 9.039, 23.476], [5.74, 5.42, 17.655], [8.465, 9.456, 16.811], [8.915, 7.396, 16.518], [2.373, 7.892, 23.052], [4.125, 9.036, 23.475], [0.624, 3.789, 23.478], [4.27, 4.126, 13.773], [7.624, 1.346, 23.425], [5.985, 8.307, 18.718], [4.123, 1.345, 23.42], [2.374, 4.114, 21.662], [9.374, 1.392, 21.468], [5.875, 7.89, 23.048], [9.373, 7.89, 23.048], [2.588, 7.606, 18.271], [0.109, 10.123, 14.587], [2.388, 1.107, 17.85], [9.704, 3.335, 16.765], [6.833, 3.906, 14.843], [3.628, 2.295, 12.686], [2.973, 1.237, 14.632], [7.87, 2.355, 19.177], [8.311, 10.406, 14.86], [4.709, 10.448, 15.123], [0.657, 9.7, 17.328], [0.25, 7.365, 15.737], [6.467, 1.215, 15.237], [2.469, 4.116, 15.106], [5.054, 5.338, 12.216], [1.011, 2.153, 19.382], [9.32, 7.71, 18.539], [5.727, 2.029, 18.989], [5.07, 0.765, 12.88], [7.538, 2.909, 17.15]]}, "run_times": ["melt and quench of 2 cells with the learned potential PET-MAD, 64 runs (164 atoms): 2,047 to 5,212 s each on 4 vCPUs (AMD EPYC, Intel Xeon).", "r²SCAN relaxation, 128 runs (164 atoms): 135 to 1,045 s each on 16 vCPUs (AMD EPYC, Intel Xeon).", "HSE06 single point, 4 runs (164 atoms): 810 to 1,024 s each on 16 vCPUs (Intel Xeon)."]}